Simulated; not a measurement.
{"material": "amorphous SiO₂/largely crystalline HfO₂ with an oxide layer of 75% Sm and 25% Zr", "family": "dipole layers between amorphous silica and largely crystalline hafnia", "design": {"dopant": "Zr", "codopant": "Sm", "share": 75}, "added_cations_1e14_per_cm2": {"Sm": 5.44, "Zr": 1.81}, "method": "Learned potentials made this structure. NEP89 quenched the two films, and PET-MAD relaxed them, and then, with every mass set to 25 u, melted the middle of the stack at 5000 K, held it at 3200 K for 4.5 ps, cooled it to 1400 K in 9 ps and then to 100 K, and relaxed it. r²SCAN in our DFT code at 500 eV (PAW, Γ point, dipole correction) then relaxed it for up to 12 steps, towards 0.12 eV/Å. Atoms tagged 0 stayed where the potentials put them, and those tagged 2 moved as one body. The undoped stacks' and crystalline oxides' values were calculated beforehand in our DFT code, with the same PAW files. A threshold shift is the vacuum step of a blank, which is the same stack with a layer of HfO₂, less this stack's. The learned potential is poor for open 4f shells, so it melted Y in place of Sm, and only the DFT relaxation tells the two apart. There Sm is trivalent, with its 4f electrons held in the core, so their levels are left out of the gap.", "check_against_measurements": "This method missed its check: for six elements, differences between mean shifts were 0.32 V off, where 0.25 was allowed and predicting no change gives 0.44. That supports a large change's direction, and not its size. The other quantities are unchecked. No measured shift was compared for Sm. No measured shift was compared for Zr.", "limits": "There is no silicon channel, gate metal or fixed charge, and the layer was put at the interface by hand. The potentials have no explicit long-range electrostatics. PET-MAD's energies favour large dipoles more than r²SCAN's do, so it probably exaggerates differences between layers. The slab's free faces can set its gap. The melt's height is fixed by an assumed volume for each oxide, which the added thickness mostly repeats.", "note": "This is one small glass. Its step scatters from glass to glass by 0.6 to 1.2 V, depending on the layer, so only the mean of many is a prediction. A state's shares are as our DFT code divides it among the atoms, and another division would give other shares.", "caution": "Some of these results are doubtful; see the notes after them.", "zero_of_the_shifts": "The blank only adds HfO₂ to HfO₂, which should shift nothing, yet its vacuum step lies 0.26 ± 0.05 V from that of the stack with no layer, for an unknown cause. So the zero of these shifts is unsure by about that much, and those from the blank were mostly more negative than the measured ones.", "threshold_shift_of_all_cells_V": {"mean": -0.406, "standard_error": 0.067, "cells": 128, "mean_from_the_stack_with_no_layer": -0.142}, "r2SCAN": {"vacuum_step_hafnia_less_silica_eV": -1.076, "slab_gap_eV": 4.379, "highest_filled_state_shares": {"O": 0.95, "Si": 0.04, "Hf": 0.0, "Sm": 0.01, "Zr": 0.0}, "lowest_empty_state_shares": {"O": 0.45, "Si": 0.01, "Hf": 0.48, "Sm": 0.04, "Zr": 0.02}, "threshold_shift_V": -0.468, "largest_force_left_eV_per_angstrom": 0.396, "dopants": {"Sm": {"effective_coordination_number": 5.01, "oxygen_bond_angstrom": 2.301, "share_of_its_oxygens_on_Si": 0.39, "share_of_its_oxygens_on_Hf": 0.52}, "Zr": {"effective_coordination_number": 5.18, "oxygen_bond_angstrom": 2.054, "share_of_its_oxygens_on_Si": 0.0, "share_of_its_oxygens_on_Hf": 0.82}}, "Si_O_Si_bridges": 43, "oxygens_on_one_Si": 10, "O_O_bonds": 0}, "structure_from_the_learned_potentials": {"cell_angstrom": [10.5, 10.5, 30.0], "elements": "O Si Si Si O O O Si O O O O O O O Si O O Si Si O O Si O O Si O O Si O Si O Si O Si O O O Si O O O O O Si Si O O O Si O O O O Si O O Si O O O O O Si O Si O Si Si Si O O O O O Hf O Hf O O Hf Hf Hf Hf Hf O O O Hf O O O O Hf O Hf O O O O O O O O O O O O O Hf O Hf Hf O Hf Hf O O O O Hf Hf O O O Hf O O Hf O Hf Hf Hf O O O Hf O O O O Hf O O O Sm Sm O Sm O O O Zr Sm Sm O Sm O Zr O O O O O O", "tags": "111010100110101011000100100011101000011111101111011010101000010100111010111121111111212121222221221212221222122122211111211122211122221122122121111111111111111111111", "positions_angstrom": [[4.335, 7.755, 11.453], [6.889, 9.886, 10.617], [2.75, 7.739, 11.178], [6.634, 8.382, 7.752], [7.479, 2.745, 11.747], [3.826, 2.789, 9.067], [8.218, 0.268, 10.869], [9.465, 2.589, 8.52], [0.504, 2.255, 8.056], [0.77, 4.754, 13.26], [2.097, 7.348, 9.737], [0.215, 10.23, 8.014], [7.254, 10.313, 18.21], [9.564, 5.928, 6.332], [6.381, 9.418, 15.847], [0.152, 10.073, 6.378], [2.237, 4.049, 11.147], [5.302, 4.02, 11.572], [8.408, 1.641, 6.083], [4.251, 2.934, 7.527], [5.741, 6.997, 7.754], [6.78, 8.788, 11.82], [5.97, 5.375, 7.675], [7.142, 5.053, 6.611], [6.385, 6.322, 11.144], [5.689, 0.572, 6.345], [8.088, 7.968, 7.209], [10.138, 7.206, 8.643], [1.999, 0.299, 11.56], [4.07, 5.378, 9.875], [5.579, 5.125, 10.438], [8.391, 1.663, 7.718], [4.754, 0.791, 12.107], [6.766, 9.087, 9.194], [2.854, 0.858, 6.391], [1.548, 0.157, 5.719], [4.211, 0.313, 5.675], [1.18, 0.807, 10.247], [0.879, 6.323, 9.352], [3.728, 9.41, 15.682], [5.434, 1.996, 13.119], [8.964, 10.072, 16.204], [3.319, 1.266, 11.536], [4.683, 4.481, 7.228], [1.345, 5.253, 11.85], [5.815, 7.529, 12.059], [5.871, 6.991, 13.634], [9.383, 2.443, 10.088], [3.076, 2.492, 6.466], [6.298, 3.324, 12.633], [1.746, 4.989, 8.772], [6.43, 4.784, 9.111], [0.244, 5.75, 10.752], [9.149, 4.119, 8.123], [7.084, 5.951, 14.261], [2.651, 0.53, 8.001], [2.259, 9.226, 11.415], [9.586, 7.378, 7.11], [9.504, 0.503, 5.685], [8.792, 3.213, 5.684], [6.974, 1.133, 5.494], [5.657, 0.436, 10.814], [6.045, 9.573, 6.839], [8.713, 1.755, 11.385], [5.433, 1.809, 7.382], [8.686, 4.574, 6.63], [9.683, 1.803, 12.612], [7.456, 10.367, 16.581], [2.948, 4.21, 9.65], [1.196, 0.878, 8.635], [5.068, 3.94, 16.131], [10.424, 8.464, 6.212], [8.332, 7.914, 20.791], [2.143, 6.644, 12.255], [4.832, 4.858, 20.809], [8.058, 6.139, 17.69], [10.172, 1.215, 22.69], [3.031, 3.83, 20.338], [4.808, 2.36, 20.811], [2.876, 2.398, 18.778], [10.064, 3.877, 17.011], [10.222, 8.208, 20.112], [10.227, 3.89, 20.31], [6.957, 8.835, 19.519], [6.672, 4.994, 24.079], [1.458, 5.006, 20.161], [4.923, 8.946, 24.443], [8.038, 4.087, 17.009], [4.923, 7.578, 22.973], [1.551, 7.89, 20.88], [3.167, 3.743, 22.493], [6.671, 6.461, 22.684], [10.175, 3.743, 22.496], [10.171, 4.992, 24.082], [3.17, 1.214, 22.688], [6.541, 3.644, 20.42], [4.919, 3.696, 24.444], [1.424, 8.942, 24.445], [9.448, 5.219, 19.021], [10.171, 6.462, 22.689], [6.749, 5.161, 19.073], [1.424, 3.696, 24.456], [1.421, 0.885, 24.505], [8.421, 0.889, 24.504], [5.046, 7.609, 20.839], [8.418, 6.14, 24.502], [6.679, 3.741, 22.496], [4.923, 0.887, 24.497], [5.226, 9.883, 19.876], [4.922, 2.328, 22.972], [6.679, 8.991, 22.49], [1.152, 1.086, 19.069], [1.421, 7.577, 22.97], [1.42, 6.139, 24.503], [8.422, 7.579, 22.971], [6.462, 2.928, 16.932], [6.331, 2.411, 18.858], [3.632, 4.932, 18.569], [10.383, 2.652, 18.645], [8.783, 8.04, 18.309], [10.172, 10.239, 24.076], [3.363, 8.779, 20.377], [1.33, 2.433, 20.824], [9.73, 5.926, 16.439], [3.173, 6.463, 22.688], [6.674, 10.242, 24.075], [10.174, 8.992, 22.489], [8.415, 2.973, 20.823], [4.996, 6.212, 19.368], [2.786, 0.034, 19.678], [1.421, 2.33, 22.979], [8.424, 2.332, 22.977], [3.171, 10.239, 24.075], [8.427, 3.697, 24.454], [10.341, 10.043, 19.446], [10.314, 2.757, 15.504], [3.17, 4.991, 24.08], [6.675, 1.213, 22.685], [4.698, 1.444, 17.144], [4.923, 6.139, 24.506], [8.425, 8.946, 24.446], [10.342, 9.115, 17.208], [3.171, 8.991, 22.488], [6.24, 7.488, 18.214], [1.473, 4.504, 16.982], [0.814, 2.524, 13.689], [1.922, 10.194, 15.053], [1.148, 0.194, 17.212], [3.18, 3.143, 16.633], [6.889, 6.275, 15.861], [4.561, 10.124, 13.165], [3.518, 7.566, 18.776], [4.623, 1.139, 19.112], [4.971, 7.692, 15.972], [10.466, 6.516, 14.548], [2.726, 1.785, 15.001], [5.006, 0.558, 15.063], [0.775, 7.682, 18.387], [2.13, 6.254, 17.813], [6.719, 4.394, 13.788], [7.076, 1.338, 15.908], [0.571, 8.431, 15.491], [3.068, 6.629, 16.195], [1.347, 0.424, 13.018], [8.532, 6.386, 13.762]]}, "structure_after_r2SCAN": {"cell_angstrom": [10.5, 10.5, 30.0], "elements": "O Si Si Si O O O Si O O O O O O O Si O O Si Si O O Si O O Si O O Si O Si O Si O Si O O O Si O O O O O Si Si O O O Si O O O O Si O O Si O O O O O Si O Si O Si Si Si O O O O O Hf O Hf O O Hf Hf Hf Hf Hf O O O Hf O O O O Hf O Hf O O O O O O O O O O O O O Hf O Hf Hf O Hf Hf O O O O Hf Hf O O O Hf O O Hf O Hf Hf Hf O O O Hf O O O O Hf O O O Sm Sm O Sm O O O Zr Sm Sm O Sm O Zr O O O O O O", "tags": "111010100110101011000100100011101000011111101111011010101000010100111010111121111111212121222221221212221222122122211111211122211122221122122121111111111111111111111", "positions_angstrom": [[4.439, 7.671, 11.27], [6.865, 9.797, 10.658], [2.864, 7.616, 11.0], [6.634, 8.382, 7.752], [7.486, 2.578, 12.032], [3.826, 2.789, 9.067], [8.178, 0.202, 10.932], [9.465, 2.589, 8.52], [0.504, 2.255, 8.056], [0.785, 4.702, 13.184], [2.16, 7.246, 9.579], [0.215, 10.23, 8.014], [6.691, 9.652, 18.642], [9.564, 5.928, 6.332], [5.513, 8.906, 16.419], [0.152, 10.073, 6.378], [2.195, 3.957, 11.126], [5.316, 3.729, 11.438], [8.408, 1.641, 6.083], [4.251, 2.934, 7.527], [5.741, 6.997, 7.754], [6.823, 8.625, 11.798], [5.97, 5.375, 7.675], [7.142, 5.053, 6.611], [6.384, 6.095, 11.295], [5.689, 0.572, 6.345], [8.088, 7.968, 7.209], [10.138, 7.206, 8.643], [1.94, 0.084, 11.497], [4.068, 5.304, 9.935], [5.583, 4.98, 10.467], [8.391, 1.663, 7.718], [4.697, 0.594, 12.156], [6.766, 9.087, 9.194], [2.854, 0.858, 6.391], [1.548, 0.157, 5.719], [4.211, 0.313, 5.675], [1.175, 0.787, 10.239], [0.884, 6.273, 9.291], [3.042, 8.783, 15.392], [5.271, 1.812, 13.164], [8.159, 9.377, 16.43], [3.2, 1.114, 11.732], [4.683, 4.481, 7.228], [1.359, 5.236, 11.802], [5.814, 7.397, 12.086], [5.693, 6.866, 13.658], [9.251, 2.424, 10.085], [3.076, 2.492, 6.466], [6.146, 3.121, 12.69], [1.737, 4.904, 8.745], [6.43, 4.784, 9.111], [0.266, 5.747, 10.711], [9.149, 4.119, 8.123], [6.741, 5.736, 14.39], [2.651, 0.53, 8.001], [2.394, 9.123, 11.133], [9.586, 7.378, 7.11], [9.504, 0.503, 5.685], [8.792, 3.213, 5.684], [6.974, 1.133, 5.494], [5.597, 0.317, 10.84], [6.045, 9.573, 6.839], [8.69, 1.686, 11.422], [5.433, 1.809, 7.382], [8.686, 4.574, 6.63], [9.788, 1.737, 12.544], [6.734, 9.791, 17.018], [2.934, 4.161, 9.65], [1.196, 0.878, 8.635], [4.459, 3.5, 16.348], [10.424, 8.464, 6.212], [7.728, 7.214, 20.965], [2.283, 6.553, 12.113], [4.279, 4.201, 20.925], [7.538, 5.549, 17.864], [9.545, 0.511, 22.798], [2.38, 3.223, 20.493], [4.173, 1.702, 20.943], [2.24, 1.791, 18.974], [9.564, 3.232, 17.0], [9.587, 7.616, 20.25], [9.555, 3.248, 20.429], [6.255, 8.179, 19.9], [6.045, 4.29, 24.186], [0.794, 4.367, 20.48], [4.296, 8.242, 24.551], [7.557, 3.52, 16.939], [4.296, 6.874, 23.08], [0.94, 7.194, 20.972], [2.54, 3.039, 22.6], [6.044, 5.758, 22.792], [9.548, 3.039, 22.603], [9.544, 4.288, 24.189], [2.543, 0.51, 22.795], [5.915, 2.916, 20.521], [4.292, 2.993, 24.551], [0.797, 8.238, 24.552], [8.649, 4.674, 19.373], [9.544, 5.758, 22.796], [6.0, 4.249, 18.9], [0.797, 2.992, 24.563], [0.794, 0.181, 24.613], [7.794, 0.185, 24.612], [4.411, 6.933, 20.926], [7.791, 5.436, 24.61], [6.052, 3.037, 22.603], [4.296, 0.183, 24.605], [4.514, 9.253, 20.094], [4.295, 1.624, 23.079], [6.052, 8.287, 22.597], [0.483, 0.518, 19.222], [0.794, 6.873, 23.078], [0.794, 5.435, 24.61], [7.795, 6.875, 23.078], [5.864, 2.545, 17.225], [5.725, 1.644, 19.026], [2.965, 4.352, 18.756], [9.642, 2.025, 18.727], [8.276, 7.411, 18.504], [9.545, 9.535, 24.183], [2.717, 8.118, 20.438], [0.667, 1.763, 20.944], [9.348, 5.307, 16.777], [2.546, 5.759, 22.796], [6.047, 9.539, 24.182], [9.547, 8.288, 22.596], [7.786, 2.262, 20.952], [4.427, 5.517, 19.459], [2.104, -0.666, 19.687], [0.794, 1.626, 23.087], [7.797, 1.628, 23.085], [2.544, 9.535, 24.182], [7.8, 2.993, 24.562], [9.719, 9.475, 19.608], [10.589, 2.785, 15.4], [2.544, 4.288, 24.187], [6.048, 0.509, 22.792], [3.99, 0.937, 17.307], [4.296, 5.435, 24.613], [7.798, 8.242, 24.553], [9.696, 8.635, 17.372], [2.544, 8.287, 22.595], [5.783, 6.782, 18.534], [0.758, 3.816, 17.77], [1.113, 2.382, 13.403], [1.191, 9.798, 15.016], [0.416, -0.19, 17.281], [2.481, 2.649, 16.769], [6.39, 5.933, 15.98], [4.622, 9.824, 13.094], [3.024, 6.951, 18.721], [3.939, 0.507, 19.236], [4.179, 7.096, 16.226], [10.253, 5.941, 14.854], [2.446, 1.247, 14.977], [4.475, 0.078, 15.158], [0.241, 7.246, 18.526], [1.392, 5.668, 18.071], [6.306, 4.221, 13.864], [6.479, 0.798, 16.374], [-0.048, 7.998, 15.665], [2.044, 5.868, 16.251], [1.133, 0.015, 12.87], [8.242, 6.041, 14.007]]}, "notes_on_the_results": {"known_limit": "Where our DFT code holds a lanthanide's 4f shell in the core, it uses pslibrary's PAW files with an added f projector. That projector was set by agreement with VASP, so a repeat in VASP isn't wholly independent. "}, "run_times": ["melt and quench of 2 cells with the learned potential PET-MAD, 64 runs (165 atoms): 2,221 to 6,675 s each on 4 vCPUs (AMD EPYC, Intel Xeon).", "r²SCAN relaxation in our DFT code, 128 runs (165 atoms): 161 to 1,222 s each on 16 vCPUs (AMD EPYC, Intel Xeon).", "HSE06 single point in our DFT code, 4 runs (165 atoms): 526 to 1,057 s each on 16 vCPUs (AMD EPYC, Intel Xeon)."]}